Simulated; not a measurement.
{"formula": "BiMnWO6", "space_group": "Cc", "property": "orbital make-up of the electronic states", "method": {"name": "r²SCAN+U (U = 1.7 eV on Mn and 3 eV on W), with Löwdin's projections of the states", "program": "our DFT code", "known_error": "In our tests on eleven compounds of Cr to Ni, VASP's U, which acts on other orbitals than our DFT code's, gave the d states 1 to 9 points more of the valence edge, in one made the lowest empty state another band's, and moved the d states' centre up by up to 0.4 eV and the anion's p down by up to 0.6 in the five where those were compared, while another choice of orbitals often changes a share by 10 to 60% of itself."}, "notes": ["Our DFT code projects the states on free atoms' orbitals, made orthogonal by Löwdin's method, and our own script averages over energy, so counts and shares are approximate.", "A shell's centre is the mean energy of the middle 80% of its filled states, over all its element's atoms, and its marks are the means around their 10% and 90% points. Its count includes its share of the bonds, so a formally empty shell has one too.", "What a shell has below the lowest energy that is counted, as in the 2s bands of N, O and F, is left out, so its count can be short.", "Energies are from the valence-band top, and states are counted down to −12 eV, or −17 for Bi 6s. A shell may have gaps between its marks, so its centre is a mean and needn't be a level. Weight in a distant band can pull a mark far out, and the centre too.", "The U lowers the filled states of the shell that it acts on and raises the empty ones, so these figures depend on its size.", "The shares of the highest filled and the lowest empty state are means over any states that are degenerate with them. Those within 0.3 eV can differ, since a flatter band nearby can outweigh that state.", "The rest of the states lies in shells that aren't named, such as most elements' outer s, or in no orbital, as between the atoms. Most metals' empty p shells aren't projected on, so their neighbours' counts and shares take in part of that weight.", "These states are calculated without spin–orbit coupling, which would split Bi 6p and W 5d.", "The remaining notes are on the crystal's structure and ground state.", "In our tests on oxides, the gap in r²SCAN with a U missed measured ones by 0.5 eV on average, and was about as often too wide as too narrow.", "r²SCAN+U can choose the wrong magnetic order, or give one to a crystal that really has none.", "With a U, an order of the d orbitals can distort a crystal far more than it really does."], "caution": "The crystal's structure or ground state is in some doubt; see the notes after the results.", "values": {"filled_shells": {"Bi 6s": {"electrons_per_atom": 1.8, "centre_eV": -8.69, "lower_mark_eV": -10.3, "upper_mark_eV": -1.4}, "Bi 6p": {"electrons_per_atom": 1.2, "centre_eV": -4.71, "lower_mark_eV": -6.4, "upper_mark_eV": -2.2}, "Mn 3d": {"electrons_per_atom": 4.9, "centre_eV": -3.7, "lower_mark_eV": -6.0, "upper_mark_eV": -0.9}, "W 5d": {"electrons_per_atom": 3.0, "centre_eV": -5.32, "lower_mark_eV": -6.4, "upper_mark_eV": -2.9}, "O 2p": {"electrons_per_atom": 4.9, "centre_eV": -3.58, "lower_mark_eV": -6.1, "upper_mark_eV": -1.5}}, "shares_within_0.3_eV_of_the_valence_band_top_percent": {"O 2p": 53, "Mn 3d": 38, "Bi 6p": 2, "W 5d": 2, "Bi 6s": 1, "the rest": 4}, "shares_within_0.3_eV_of_the_conduction_band_bottom_percent": {"Mn 3d": 44, "O 2p": 32, "W 5d": 12, "Bi 6p": 5, "the rest": 6}, "shares_of_the_highest_filled_state_percent": {"O 2p": 56, "Mn 3d": 35, "Bi 6s": 3, "Bi 6p": 1, "W 5d": 1, "the rest": 3}, "shares_of_the_lowest_empty_state_percent": {"Mn 3d": 43, "O 2p": 25, "W 5d": 18, "Bi 6p": 8, "the rest": 7}, "other_spins_edge_below_the_valence_band_top_eV": 0.32, "other_spins_edge_above_the_conduction_band_bottom_eV": 0.64, "top_and_bottom_have_opposite_spins": false}, "structure": {"cell": {"a": 5.125, "b": 9.182, "c": 9.994, "beta": 91.13}, "sites": [["Bi", "4a", 0, 0.0062, 0], ["Mn", "4a", 0.0066, 0.3346, 0.2725], ["W", "4a", 0.0079, 0.336, 0.7559], ["O", "4a", 0.1242, 0.4787, 0.6452], ["O", "4a", 0.1843, 0.186, 0.6688], ["O", "4a", 0.1847, 0.1939, 0.1653], ["O", "4a", 0.2948, 0.3322, 0.883], ["O", "4a", 0.3233, 0.3172, 0.3754], ["O", "4a", 0.363, 0.0024, 0.3646]], "relaxed_in": "r²SCAN+U (U = 1.7 eV on Mn and 3 eV on W)", "starting_structure": "a calculated one from the Alexandria database"}, "ground_state": {"method": "r²SCAN+U", "program": "our DFT code", "energy_above_hull_meV_per_atom": 47, "magnetic_order": "ferromagnetic", "kind_of_order_is_decided_in_this_method": false}, "notes_on_the_results": {"notes": ["The remaining notes are on the crystal's structure and ground state.", "The crystal's relaxation began in space group P-31c with 18 atoms in the primitive cell, and didn't keep that symmetry.", "The magnetic order is undecided, since the lowest states are too close to rank with confidence.", "The gap depends on the order: in r²SCAN+U and on the same k-points, another state, with opposed spins and no net moment, has a gap that is 0.14 eV wider.", "The electrons with a U may settle in several states, and this is the lowest that a search found in this cell."]}, "run_times": {"this_property": ["Our DFT code, r²SCAN+U single point with density of states (18 atoms, 108 k-points, 1,014-point k-mesh for the density of states, spin-polarised): 2.8 min on 16 vCPUs (AMD EPYC)."]}}